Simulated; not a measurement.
{"formula": "Fe2Ge", "space_group": "I4/mmm", "property": "band gap", "method": {"name": "HSE06, without phonons or spin–orbit coupling", "program": "dft", "known_error": "In our tests HSE06 closed several narrow gaps, of up to 0.3 eV, and an optical one of 0.75 eV. A zero can also be false where the real crystal has a lower symmetry."}, "notes": ["The remaining notes are on the crystal's structure and ground state.", "r²SCAN puts the magnetic metals Cr, Fe and Co too low in energy beside many of their compounds, so one that has been made can seem unstable, most of all where that element is among its competing phases.", "r²SCAN can give a metal moments that are too large, or that the real one lacks, and can choose the wrong order."], "structure": {"cell": {"a": 3.133, "c": 7.755}, "sites": [["Fe", "4e", 0, 0, 0.3303], ["Ge", "2a", 0, 0, 0]], "relaxed_in": "r²SCAN", "starting_structure": "a calculated one from the Alexandria database"}, "values": {"band_gap_eV": 0.0}, "ground_state": {"method": "r²SCAN", "program": "dft", "energy_above_hull_meV_per_atom": 86, "band_gap_eV": 0.0, "magnetic_order": "ferromagnetic"}, "notes_on_the_results": {"notes": ["Neither spin has a gap at the Fermi level in HSE06."]}, "run_times": {"this_property": ["HSE06 single point with band energies (3 atoms, 432 k-points, bands at 7 k-points, spin-polarised): 14 s on 16 vCPUs (AMD EPYC).", "HSE06 single point (3 atoms, 432 k-points, spin-polarised): 12 s on 16 vCPUs (AMD EPYC).", "Together these used 6.9 vCPU-minutes."]}}